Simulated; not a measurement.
{"formula": "La4NiSn", "space_group": "P2_1/m", "property": "Bader charges", "method": {"name": "r²SCAN, with Bader's analysis of the density", "program": "our DFT code", "known_error": "In our tests on over 100 crystals, our DFT code's and VASP's mean charges of an element differed by 0.01 e in the median, and by about 0.3 e at most, in perchlorates, where our DFT code's match a calculation with all the electrons."}, "notes": ["Sites are numbered by element in the order of the structure's list, and are given only where an element's atoms differ by 0.05 e or more.", "A Bader charge is not an oxidation state: in a salt it's usually smaller, and in an alloy it also counts how the atoms share the space.", "Our own script averages the atoms' charges, and gives any maximum of the density on a bond between two like atoms of a non-metal or metalloid to those atoms.", "Electrons between the atoms, as in an electride, count as an atom's unless the density has a maximum there.", "The values leave out spin–orbit coupling.", "The remaining notes are on the crystal's structure and ground state.", "r²SCAN can give a metal moments that are too large, or that the real one lacks, and can choose the wrong order."], "values": {"mean_charges_e": {"La": 0.91, "Ni": -1.75, "Sn": -1.87}, "charges_of_unlike_sites_e": {"La1": 0.8, "La2": 1.09, "La3": 0.86}, "mean_basin_volumes_Å3": {"La": 28.7, "Ni": 26.5, "Sn": 44.8}}, "structure": {"cell": {"a": 6.076, "b": 7.133, "c": 8.74, "beta": 100.97}, "sites": [["La", "2e", 0.096, 0.25, 0.0462], ["La", "2e", 0.8096, 0.25, 0.6106], ["La", "4f", 0.3853, 0.5039, 0.7779], ["Ni", "2e", 0.6504, 0.25, 0.9486], ["Sn", "2e", 0.2457, 0.25, 0.4293]], "relaxed_in": "r²SCAN", "starting_structure": "a calculated one from the Alexandria database"}, "ground_state": {"method": "r²SCAN", "program": "our DFT code", "energy_above_hull_meV_per_atom": 41, "magnetic_order": "antiferromagnetic"}, "run_times": {"this_property": ["Our DFT code, r²SCAN single point with Bader charges, 2 runs (12 atoms, 240 k-points, spin-polarised): 3.4 to 5.7 min each on 16 vCPUs (AMD EPYC)."]}}